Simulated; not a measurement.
{"formula": "BaPd4Ga8", "space_group": "I4/mmm", "property": "electric field gradients and quadrupole couplings", "method": {"name": "r²SCAN", "program": "our DFT code", "known_error": "In our tests on 74 crystals, 83 quadrupole couplings of various elements lay typically 10% from the measured ones, and within 25% four times in five, though small ones can be far off."}, "notes": ["The gradients are for atoms at rest. Vzz is the tensor's principal value of largest size. A coupling is the size of eQVzz/h, for the isotope's tabulated quadrupole moment Q (Stone, IAEA, INDC(NDS)-0833, 2021). A site's number counts its element's sites in the structure's order.", "The gradient at Pd is what is left of large parts that cancel. In our repeats of gradients over 0.3 × 10²¹ V/m² that passed our other checks, our DFT code's and VASP's sizes differed by over a quarter at 3 of 36 sites of Pd and 12 of 55 of Pt."], "caution": "Some of these results are doubtful; see the notes after them.", "values": {"sites": {"Ba": {"Vzz_1e21_V_per_m2": 7.36, "asymmetry": 0.0, "isotope": "137Ba", "quadrupole_coupling_size_MHz": 42.0, "highest_NQR_line_MHz": 21.0}, "Pd": {"Vzz_1e21_V_per_m2": -3.26, "asymmetry": 0.47, "isotope": "105Pd", "quadrupole_coupling_size_MHz": 52.1, "highest_NQR_line_MHz": 15.0}, "Ga1": {"Vzz_1e21_V_per_m2": 7.44, "asymmetry": 0.3, "Vzz_axis": "along c", "isotope": "69Ga", "quadrupole_coupling_size_MHz": 30.7, "highest_NQR_line_MHz": 15.6}, "Ga2": {"Vzz_1e21_V_per_m2": 5.25, "asymmetry": 0.66, "Vzz_axis": "at right angles to c", "isotope": "69Ga", "quadrupole_coupling_size_MHz": 21.7, "highest_NQR_line_MHz": 11.6}}}, "structure": {"cell": {"a": 9.035, "c": 5.509}, "sites": [["Ba", "2a", 0, 0, 0], ["Pd", "8f", 0.25, 0.25, 0.25], ["Ga", "8i", 0.3537, 0, 0], ["Ga", "8j", 0.2675, 0.5, 0]], "relaxed_in": "r²SCAN", "starting_structure": "a guess, made by putting other elements into a known structure and scaling its cell"}, "ground_state": {"method": "r²SCAN", "program": "our DFT code", "energy_above_hull_meV_per_atom": 126, "magnetic_order": "none"}, "notes_on_the_results": {"notes": ["By Löwdin's projections, Ga1's p orbital along the axis of Vzz holds 0.56 electrons, and the two across it 0.74 each on average; Ga2's p orbital along the axis of Vzz holds 0.62 electrons, and the two across it 0.73 each on average. These counts move charge from anions to cations, so they compare only between sites with like neighbours, and to about 0.03 electron. In our tests an imbalance of under 0.2 electron followed the gradient poorly.", "At Ba and Pd, a coarser mesh of k-points may change the gradient by up to a quarter, or by 0.04 × 10²¹ V/m² where it is small."]}, "run_times": {"this_property": ["Our DFT code, r²SCAN single point with electric field gradients (13 atoms, 864 k-points): 10 s on 16 vCPUs (AMD EPYC).", "Our DFT code, r²SCAN single point with electric field gradients (13 atoms, 384 k-points): 23 s on 4 vCPUs (AMD EPYC).", "Our DFT code, r²SCAN single point (13 atoms, 384 k-points): 31 s on 4 vCPUs (AMD EPYC).", "Together these used 6.3 vCPU-minutes."]}}